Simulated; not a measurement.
{"series": "Core levels after adsorption of the chlorosilanes on AlN(10-10), with one NH₂ on each top Al and one H on each top N", "what_changes": "the number of Cl", "about": "These values are gathered from the members' own records, and the series may have further members that aren't given here. A pair of members is compared in the methods that have both. The methods disagree on it if two put it in opposite orders, each by more than any stated margin, and it's otherwise too close to tell if one is within that margin. Signs are counted likewise. A percentage is null where the mean size is within the margin. Agreement between methods doesn't show that they're right.", "quantities": [{"quantity": "Si 2p3/2 binding energy from the clean face's vacuum level, in eV", "methods_and_checks": ["Plane-wave PAW DFT in VASP 6.6.1, as the difference of total energies with and without a core hole, corrected on a surface for the hole's periodic images. Each functional takes the same structure, which r²SCAN+rVV10 in our DFT code relaxed, mostly from a learned potential's proposal. Each element's binding energies are tied to one measured line, so the functionals' agreement on their size shows little, and it's their changes between members that test them. The runs have a frozen core, and on our test molecules r²SCAN's 2p shifts of Al, Si, P and S were on average 6 to 7% larger than all-electron PySCF's, by up to 0.6 eV, and some metals' were off by as large a share or more. A small shift whose initial- and final-state parts nearly cancel can be off by a larger one. A member with unlike atoms of an element gives the sort that its note names. Unless the quantity names an element, that atom can be of another element from one member to the next, as the one that binds comes first. Outside metals each face has its own zero, its vacuum level, so a change of binding energy between faces includes that of their potentials, and spectra wouldn't show it as it stands. Members can differ in their site and coverage, and their own records have the known errors."], "members": [{"member": "SiH2Cl2", "note": "2p3/2 of Si in SiH2Cl2, bonded to 2 H and 2 Cl, and to 2 N of the surface; its own record has a doubt; its sort is unchecked against measurements", "r²SCAN": 105.19, "HSE06": 105.27, "PBEsol": 105.02}, {"member": "SiCl4", "note": "2p3/2 of Si in SiCl4, bonded to 4 Cl, and to 2 N of the surface; its sort is unchecked against measurements", "r²SCAN": 106.7, "HSE06": 106.81, "PBEsol": 106.47}], "agreement": {"margin": 0.1, "all methods": {"on_each_member's_sign": {"agree": 2, "disagree": 0}, "on_each_pair's_order": {"agree": 1, "disagree": 0}}, "HSE06 against r²SCAN": {"on_each_member's_sign": {"agree": 2, "disagree": 0}, "on_each_pair's_order": {"agree": 1, "disagree": 0}, "mean_difference": 0.095, "mean_absolute_difference_as_percent_of_the_mean_size": 0.1, "mean_absolute_difference_in_changes_between_members_as_percent_of_their_mean_size": 2.0}, "PBEsol against r²SCAN": {"on_each_member's_sign": {"agree": 2, "disagree": 0}, "on_each_pair's_order": {"agree": 1, "disagree": 0}, "mean_difference": -0.2, "mean_absolute_difference_as_percent_of_the_mean_size": 0.2, "mean_absolute_difference_in_changes_between_members_as_percent_of_their_mean_size": 4.0}}}, {"quantity": "shift of the named atom's line from the free molecule's, in eV", "methods_and_checks": ["Plane-wave PAW DFT in VASP 6.6.1, as the difference of total energies with and without a core hole, corrected on a surface for the hole's periodic images. Each functional takes the same structure, which r²SCAN+rVV10 in our DFT code relaxed, mostly from a learned potential's proposal. Each element's binding energies are tied to one measured line, so the functionals' agreement on their size shows little, and it's their changes between members that test them. The runs have a frozen core, and on our test molecules r²SCAN's 2p shifts of Al, Si, P and S were on average 6 to 7% larger than all-electron PySCF's, by up to 0.6 eV, and some metals' were off by as large a share or more. A small shift whose initial- and final-state parts nearly cancel can be off by a larger one. A member with unlike atoms of an element gives the sort that its note names. Unless the quantity names an element, that atom can be of another element from one member to the next, as the one that binds comes first. Outside metals each face has its own zero, its vacuum level, so a change of binding energy between faces includes that of their potentials, and spectra wouldn't show it as it stands. Members can differ in their site and coverage, and their own records have the known errors."], "members": [{"member": "SiH2Cl2", "note": "2p3/2 of Si in SiH2Cl2, bonded to 2 H and 2 Cl, and to 2 N of the surface; counted from free SiH2Cl2's Si bonded to 2 H and 2 Cl; its own record has a doubt; its sort is unchecked against measurements", "r²SCAN": -3.65, "HSE06": -3.61, "PBEsol": -3.72}, {"member": "SiCl4", "note": "2p3/2 of Si in SiCl4, bonded to 4 Cl, and to 2 N of the surface; counted from free SiCl4's Si bonded to 4 Cl; its sort is unchecked against measurements", "r²SCAN": -3.5, "HSE06": -3.47, "PBEsol": -3.51}], "agreement": {"margin": 0.1, "all methods": {"on_each_member's_sign": {"agree": 2, "disagree": 0}, "on_each_pair's_order": {"agree": 1, "disagree": 0}}, "HSE06 against r²SCAN": {"on_each_member's_sign": {"agree": 2, "disagree": 0}, "on_each_pair's_order": {"agree": 1, "disagree": 0}, "mean_difference": 0.035, "mean_absolute_difference_as_percent_of_the_mean_size": 1.0, "mean_absolute_difference_in_changes_between_members_as_percent_of_their_mean_size": 6.7}, "PBEsol against r²SCAN": {"on_each_member's_sign": {"agree": 2, "disagree": 0}, "on_each_pair's_order": {"agree": 1, "disagree": 0}, "mean_difference": -0.04, "mean_absolute_difference_as_percent_of_the_mean_size": 1.1, "mean_absolute_difference_in_changes_between_members_as_percent_of_their_mean_size": 40.0}}}, {"quantity": "Cl 2p3/2 binding energy from the clean face's vacuum level, in eV", "methods_and_checks": ["Plane-wave PAW DFT in VASP 6.6.1, as the difference of total energies with and without a core hole, corrected on a surface for the hole's periodic images. Each functional takes the same structure, which r²SCAN+rVV10 in our DFT code relaxed, mostly from a learned potential's proposal. Each element's binding energies are tied to one measured line, so the functionals' agreement on their size shows little, and it's their changes between members that test them. The runs have a frozen core, and on our test molecules r²SCAN's 2p shifts of Al, Si, P and S were on average 6 to 7% larger than all-electron PySCF's, by up to 0.6 eV, and some metals' were off by as large a share or more. A small shift whose initial- and final-state parts nearly cancel can be off by a larger one. A member with unlike atoms of an element gives the sort that its note names. Unless the quantity names an element, that atom can be of another element from one member to the next, as the one that binds comes first. Outside metals each face has its own zero, its vacuum level, so a change of binding energy between faces includes that of their potentials, and spectra wouldn't show it as it stands. Members can differ in their site and coverage, and their own records have the known errors."], "members": [{"member": "SiH2Cl2", "note": "2p3/2 of Cl in SiH2Cl2, bonded to Si; its own record has a doubt; its sort is unchecked against measurements", "r²SCAN": 201.69, "HSE06": 201.63, "PBEsol": 201.74}, {"member": "SiCl4", "note": "2p3/2 of Cl in SiCl4, bonded to Si; the mean of 2 at 202.12 and 2 at 202.45 in r²SCAN; its sort is unchecked against measurements", "r²SCAN": 202.29, "HSE06": 202.26, "PBEsol": 202.32}], "agreement": {"margin": 0.1, "all methods": {"on_each_member's_sign": {"agree": 2, "disagree": 0}, "on_each_pair's_order": {"agree": 1, "disagree": 0}}, "HSE06 against r²SCAN": {"on_each_member's_sign": {"agree": 2, "disagree": 0}, "on_each_pair's_order": {"agree": 1, "disagree": 0}, "mean_difference": -0.045, "mean_absolute_difference_as_percent_of_the_mean_size": 0.0, "mean_absolute_difference_in_changes_between_members_as_percent_of_their_mean_size": 5.0}, "PBEsol against r²SCAN": {"on_each_member's_sign": {"agree": 2, "disagree": 0}, "on_each_pair's_order": {"agree": 1, "disagree": 0}, "mean_difference": 0.04, "mean_absolute_difference_as_percent_of_the_mean_size": 0.0, "mean_absolute_difference_in_changes_between_members_as_percent_of_their_mean_size": 3.3}}}, {"quantity": "shift from the substrate's own line, of a surface atom that the species has changed, in eV", "methods_and_checks": ["Plane-wave PAW DFT in VASP 6.6.1, as the difference of total energies with and without a core hole, corrected on a surface for the hole's periodic images. Each functional takes the same structure, which r²SCAN+rVV10 in our DFT code relaxed, mostly from a learned potential's proposal. Each element's binding energies are tied to one measured line, so the functionals' agreement on their size shows little, and it's their changes between members that test them. The runs have a frozen core, and on our test molecules r²SCAN's 2p shifts of Al, Si, P and S were on average 6 to 7% larger than all-electron PySCF's, by up to 0.6 eV, and some metals' were off by as large a share or more. A small shift whose initial- and final-state parts nearly cancel can be off by a larger one. A member with unlike atoms of an element gives the sort that its note names. Unless the quantity names an element, that atom can be of another element from one member to the next, as the one that binds comes first. Outside metals each face has its own zero, its vacuum level, so a change of binding energy between faces includes that of their potentials, and spectra wouldn't show it as it stands. Members can differ in their site and coverage, and their own records have the known errors."], "members": [{"member": "SiH2Cl2", "note": "1s of surface N bonded to 2 H and Al, and to Si of the species; its own record has a doubt; its sort is unchecked against measurements", "r²SCAN": 2.15, "HSE06": 2.1, "PBEsol": 2.0}, {"member": "SiCl4", "note": "1s of surface N bonded to 2 H and Al, and to Si of the species; its sort is unchecked against measurements", "r²SCAN": 2.21, "HSE06": 2.17, "PBEsol": 2.07}], "agreement": {"margin": 0.1, "all methods": {"on_each_member's_sign": {"agree": 2, "disagree": 0}, "on_each_pair's_order": {"agree": 0, "disagree": 0, "too_close_to_tell": 1}}, "HSE06 against r²SCAN": {"on_each_member's_sign": {"agree": 2, "disagree": 0}, "on_each_pair's_order": {"agree": 0, "disagree": 0, "too_close_to_tell": 1}, "mean_difference": -0.045, "mean_absolute_difference_as_percent_of_the_mean_size": 2.1, "mean_absolute_difference_in_changes_between_members_as_percent_of_their_mean_size": null}, "PBEsol against r²SCAN": {"on_each_member's_sign": {"agree": 2, "disagree": 0}, "on_each_pair's_order": {"agree": 0, "disagree": 0, "too_close_to_tell": 1}, "mean_difference": -0.145, "mean_absolute_difference_as_percent_of_the_mean_size": 6.7, "mean_absolute_difference_in_changes_between_members_as_percent_of_their_mean_size": null}}}]}